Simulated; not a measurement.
{"formula": "Ag2Sc2TiS6", "space_group": "P-31m", "property": "dielectric response", "method": {"name": "r²SCAN perturbation theory, at 0 K", "program": "dft"}, "notes": ["In our tests on crystals that have gaps under 1.5 eV and no Pb or Bi, the electronic permittivity was up to 40% off.", "The indices and the reflectance, at normal incidence, hold well below the gap and above the vibrations, and the polarisability is by Clausius and Mossotti's relation. A single permittivity is a mean over directions, and the single index and the reflectance follow from the mean electronic permittivity. The principal indices are listed lowest first, and the birefringence is their spread.", "Tensors have x along a and y in the plane of a and b, and a Born tensor is that of the atom at its site's listed position, with a row for each direction of the field.", "The listed frequencies are harmonic, at Γ and transverse, with each degenerate set given once. Stability away from Γ wasn't calculated.", "The remaining notes are on the crystal's structure and ground state.", "r²SCAN puts Cu's and Ag's filled d levels too high, so such a compound's gap is typically 0.6 to 1.1 eV too narrow, and can close."], "caution": "Some of these results are doubtful; see the notes after them.", "structure": {"cell": {"a": 6.267, "c": 6.348}, "sites": [["Ag", "2c", "1/3", "2/3", 0], ["Sc", "2d", "1/3", "2/3", 0.5], ["Ti", "1b", 0, 0, 0.5], ["S", "6k", 0.3187, 0, 0.2746]], "relaxed_in": "r²SCAN", "starting_structure": "a calculated one from the Alexandria database"}, "values": {"static_permittivity": 35.1, "electronic_permittivity": 11.4, "ionic_permittivity": 23.7, "refractive_index": 3.38, "principal_refractive_indices": [3.285, 3.43, 3.43], "birefringence": 0.146, "reflectance_below_the_gap": 0.296, "electronic_polarisability_Å3_per_formula_unit": 40.0, "static_permittivity_tensor": [[43.9, 0, 0], [0, 43.9, 0], [0, 0, 17.6]], "electronic_permittivity_tensor": [[11.8, 0, 0], [0, 11.8, 0], [0, 0, 10.8]], "born_charges_e": [{"site": "Ag", "mean": 1.49, "tensor": [[1.46, 0, 0], [0, 1.46, 0], [0, 0, 1.55]]}, {"site": "Sc", "mean": 3.71, "tensor": [[4.52, 0, 0], [0, 4.52, 0], [0, 0, 2.1]]}, {"site": "Ti", "mean": 6.87, "tensor": [[7.63, 0, 0], [0, 7.63, 0], [0, 0, 5.34]]}, {"site": "S", "mean": -2.88, "tensor": [[-3.63, 0, 0.75], [0, -2.89, 0], [0.61, 0, -2.11]]}], "infrared_active_frequencies_cm-1": [48, 113, 116, 174, 211, 250, 254, 278, 341], "permittivity_that_each_adds": [3.08, 0.12, 1.03, 13.1, 4.89, 0.2, 0.23, 0.11, 0.87], "other_optical_frequencies_cm-1": [47, 80, 152, 194, 224, 255, 273, 292, 294, 298, 324], "highest_polar_longitudinal_frequency_cm-1": 384}, "ground_state": {"method": "r²SCAN", "program": "dft", "energy_above_hull_meV_per_atom": 18, "magnetic_order": "none"}, "notes_on_the_results": {"notes": ["The k-mesh may be coarse for the vibrations. It wasn't refined further, since a small error in their forces would change the static permittivity by under 4%.", "The least direct gap is only 1.02 eV in r²SCAN, whose gaps are usually too narrow, so the electronic permittivity and the figures that grow with it may be too large. In our tests r²SCAN's ε∞ was 7% above measurement in GaAs, but 29% in Cu₂O, whose band edge has d states.", "Of the 23.7 that the ions add to the mean permittivity, 13.1 comes from the vibration at 174 cm⁻¹ (kinetic energy 63% Ti and 35% S), 4.89 from that at 211 cm⁻¹ (60% S and 38% Sc) and 3.08 from that at 48 cm⁻¹ (60% Ag, 21% S and 15% Sc). The polar vibrations' mean frequency, weighted by what each adds and taken over inverse squares, is 109 cm⁻¹.", "The lowest optical vibration's kinetic energy is 99% Ag, and the highest one's 45% Sc, 36% S and 18% Ti.", "The structure's symmetry forbids piezoelectricity."], "on_the_method": {"known_error": "In our tests against measurements, in r²SCAN, electronic permittivities over 5, in transition metals' compounds, were typically 16% too high (12 crystals), and static ones from 20 to 40 were 16% off (20, mostly measured at room temperature)."}}, "run_times": {"this_property": ["r²SCAN DFPT Γ-point phonons, permittivity and Born charges with their ground state (11 atoms, 5×5×5 k-mesh, further k-points of its own for the field's response): 69 s on 16 vCPUs (Intel Xeon)."]}}